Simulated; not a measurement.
{"formula": "Ra2ZnBi2", "space_group": "Ibam", "property": "refractive index and optical absorption", "method": {"name": "r²SCAN with spin–orbit coupling, by independent particles, with the shift that would give HSE06's gap without the coupling, and without excitons, local fields or phonons", "program": "dft", "known_error": "In our tests it missed 15 measured gaps of compounds of Tl, Pb or Bi by 0.4 eV on average, mostly too low, and eight refractive indices were 4% too high."}, "notes": ["Each transition is smeared by 0.1 eV, which limits how well an onset is placed.", "The remaining notes are on the crystal's structure and ground state.", "Nearly all the compounds of Ra from which the hull is built are copies of like elements' compounds, so a missing competing phase is likelier than usual.", "The ground state's two gaps alone don't show whether spin–orbit coupling has inverted the bands.", "Without spin–orbit coupling, the gap in r²SCAN+rVV10 of a compound of Pb, Bi or Po can be far wider than the real one, as it is in PbTe and Bi₂Te₃.", "With spin–orbit coupling a gap in r²SCAN+rVV10 is usually too narrow, unless the bands are inverted, so it needn't be nearer the real one than the gap without."], "values": {"refractive_index_at_long_wavelengths": 4.35, "electronic_permittivity": 18.9, "refractive_index_at_589_nm": 3.49, "refractive_index_at_589_nm_by_polarisation": {"along a": 3.49, "along b": 3.17, "along c": 3.79}, "birefringence_at_long_wavelengths": 0.502, "birefringence_at_589_nm": 0.624, "abbe_number": null, "onset_of_direct_absorption_at_1_per_μm_eV": 0.26, "onset_above_band_gap_eV": 0.07, "onset_of_direct_absorption_at_10_per_μm_eV": 1.09, "direct_absorption_at_589_nm_per_μm": 36, "efficiency_of_an_ideal_solar_cell_0.5_μm_thick_by_direct_absorption_percent": 1.2}, "structure": {"cell": {"a": 7.483, "b": 14.729, "c": 7.229}, "sites": [["Ra", "8j", 0.2036, 0.3637, 0], ["Zn", "4a", 0, 0, 0.25], ["Bi", "8j", 0.2026, 0.1101, 0]], "relaxed_in": "r²SCAN+rVV10", "starting_structure": "a guess, made by putting other elements into another crystal's structure, with its cell estimated from like compounds, by learned potentials and a fit to DFT's volumes"}, "ground_state": {"method": "r²SCAN+rVV10", "program": "dft", "energy_above_hull_meV_per_atom": 0, "magnetic_order": "none"}, "notes_on_the_results": {"notes": ["Every transition is moved up by 0.03 eV, which without the coupling would make the least direct gap 0.78 eV, as in HSE06. The coupling narrows r²SCAN's least direct gap by 0.52 eV, to 0.23 eV, which the shift makes 0.26 eV. It narrows r²SCAN's band gap by 0.59 eV, and the same change turns the 0.78 eV in HSE06 into 0.19 eV.", "Up to 7 eV, the mean ε₂, smoothed by 0.1 eV, has a peak of 13 at 2.5 eV.", "Light of 589 nm lies above the direct gap, so the index there is the real part of a complex one, which we haven't tested and which can change fast with the wavelength. The mean index doesn't rise from 656 nm to 486, where it is 3.66 and 3.17, so it has no Abbe number.", "Sunlight (AM1.5G) offers 69.0 mA/cm² above the band gap of 0.19 eV, of which a film 500 nm thick on a mirror, with no reflection at its front, absorbs 65.7 by direct transitions. With only the radiative loss of a perfect absorber with that gap, a film's efficiency would be 1.2%.", "Without the coupling, by the same functional and shift, absorption would reach 1 per μm at 0.78 eV, which is at its band gap of 0.78 eV; at 589 nm the absorption would be 34 per μm and the index 3.95; a film's efficiency would be 23.9%."]}, "run_times": {"this_property": ["r²SCAN single point, 2 runs (10 atoms): 38 s (32 k-points) and 38 s (96 k-points) on 4 vCPUs (Intel Xeon).", "r²SCAN single point with band energies (10 atoms, 72 k-points, bands at 76 k-points): 10 s on 16 vCPUs (AMD EPYC).", "r²SCAN single point with band energies, 2 runs (10 atoms, 72 k-points): 62 s (bands at 10 k-points) and 65 s (bands at 13 k-points) on 4 vCPUs (Intel Xeon).", "HSE06 single point with band energies (10 atoms, 32 k-points, bands at 4 k-points): 50 s on 32 vCPUs (Intel Xeon).", "r²SCAN+SOC single point with band energies (10 atoms, 36 k-points, with a search for the band edges over many further k-points): 4.6 min on 16 vCPUs (AMD EPYC).", "r²SCAN+SOC ground state and band symmetries (10 atoms, 4×4×4 k-mesh): 3.1 min on 16 vCPUs (Intel Xeon).", "r²SCAN+SOC single point with independent-particle optics (10 atoms, 128 k-points, 1,024-point k-mesh for the optics, 174 empty bands): 41 min on 32 vCPUs (Intel Xeon).", "r²SCAN single point with independent-particle optics (10 atoms, 128 k-points, 1,024-point k-mesh for the optics, 87 empty bands): 2.1 min on 16 vCPUs (AMD EPYC).", "r²SCAN single point with independent-particle optics (10 atoms, 75 k-points, 87 empty bands, k·p interpolation between the k-points): 24 min on 4 vCPUs (Intel Xeon).", "Together these used 27 vCPU-hours."]}}